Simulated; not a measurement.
{"formula": "CN", "space_group": "Pnnm", "property": "band gap", "method": {"name": "HSE06, without phonons or spin–orbit coupling, but for the values that name the coupling", "program": "dft"}, "notes": ["HSE06's band edges were sought on its k-mesh, at points where the ground state's bands lie at or near their edges, and where its own levels pointed to a narrower gap. So a place that symmetry doesn't fix is usually taken from those bands, and is only rough.", "Coordinates of k are in the reciprocal axes of the conventional cell."], "structure": {"cell": {"a": 3.933, "b": 5.293, "c": 2.363}, "sites": [["C", "4g", 0.0493, 0.1458, 0], ["N", "4g", 0.2572, 0.6917, 0]], "relaxed_in": "r²SCAN", "starting_structure": "a calculated one from the Materials Cloud three-dimensional crystals database, as copied in the data set Massive Atomic Diversity"}, "values": {"band_gap_eV": 5.22, "gap_type": "indirect", "valence_top_at": "Γ", "conduction_bottom_at": "zone-boundary point k = (0, 0.5, 0.5)", "least_direct_gap_eV": 6.07, "least_direct_gap_at": "near k = (0.04, 0, 0)", "band_gap_with_spin_orbit_eV": 5.22}, "ground_state": {"method": "r²SCAN", "program": "dft", "energy_above_hull_meV_per_atom": 404, "band_gap_eV": 4.13, "magnetic_order": "none"}, "notes_on_the_results": {"notes": ["Spin–orbit coupling doesn't change the gap in r²SCAN on this structure, and so is taken not to change HSE06's."], "on_the_method": {"known_error": "In our tests on crystals other than halides to which it gave 4 to 6 eV, HSE06 missed 14 measured band gaps by 0.4 eV on average, nearly always too narrow, and 28 edges of absorption by as much, either way."}}, "run_times": {"this_property": ["HSE06 single point with band energies (8 atoms, 108 k-points, bands at 7 k-points): 14 s on 16 vCPUs (AMD EPYC).", "r²SCAN+SOC single point with band energies (8 atoms, 168 k-points, with a search for the band edges): 14 s on 16 vCPUs (AMD EPYC).", "Together these used 7.5 vCPU-minutes.", "Of these, the runs added for a study of the band edges with spin–orbit coupling used 3.7 vCPU-minutes."]}}